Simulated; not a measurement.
{"formula": "Na3DyTm2S6", "space_group": "C2/m", "property": "relaxed structure and formation energy", "method": {"name": "r²SCAN", "program": "our DFT code", "known_error": "On compounds of trivalent lanthanides with 4f in the core in our tests, it missed measured volumes by 1.5% and five formation enthalpies by 0.1 eV per atom on average. Its competing phases and elements may have used any of our builds. Put on one zero, their energies agreed within 0.13 meV per atom in nine of ten, but about one magnetic run in fifty ended in another state."}, "notes": ["A learned potential took the relaxation's first steps, and DFT finished it. No distortion of lower symmetry was looked for, except any that an order of spins or orbitals brings, so the crystal may be unstable against one.", "The hull is built from a list of measured and predicted phases of these elements, in the same method. Most of those were relaxed by a learned potential and then loosely by DFT, which in a few left the potential's cell as it was.", "A label such as Na1 counts that element's sites, in the structure's order.", "The formation energy is relative to bcc Na, hcp Dy (taken without spin, though weak 5d moments would lower that metal by about 20 meV per atom in r²SCAN with 4f frozen), hcp Tm (taken without spin, though weak 5d moments would lower that metal by about 25 meV per atom in r²SCAN with 4f frozen) and orthorhombic S₈.", "Our list of phases has no other structure of this formula, so none was compared.", "Dy and Tm are calculated as trivalent, with their 4f electrons held in the core, so those moments and levels are left out. Their PAW files are pslibrary's, regenerated with an added f projector that was set by agreement with VASP.", "Holding 4f in the core leaves false steps in formation energy from one lanthanide to the next. The energy above the hull mostly cancels these steps. A frozen 4f shell overstates the lanthanides' contraction. In our r²SCAN tests against measured cells, insulators' volumes were typically 2% too large with Pr or Nd and 1 to 2% too small with Dy to Tm, against 0.5% too large with Y, La or Lu. Tm's empty 4f level may really lie below the conduction band, and narrow the gap.", "The gap in r²SCAN is usually too narrow, unless a real 4f level lies inside it."], "structure": {"cell": {"a": 6.809, "b": 11.794, "c": 6.99, "beta": 108.95}, "sites": [["Na", "2a", 0, 0, 0], ["Na", "4g", 0, 0.3335, 0], ["Dy", "2d", 0, 0.5, 0.5], ["Tm", "4h", 0, 0.1667, 0.5], ["S", "4i", 0.2387, 0, 0.7264], ["S", "8j", 0.2438, 0.3316, 0.7261]], "relaxed_in": "r²SCAN", "before_relaxation": {"source": "a calculated one from the Alexandria database", "space_group": "C2/m", "cell": {"a": 6.839, "b": 11.846, "c": 7.056, "beta": 108.85}, "sites": [["Na", "2a", 0, 0, 0], ["Na", "4g", 0, 0.3337, 0], ["Dy", "2d", 0, 0.5, 0.5], ["Tm", "4h", 0, 0.1667, 0.5], ["S", "4i", 0.2384, 0, 0.725], ["S", "8j", 0.2432, 0.3317, 0.7247]]}}, "values": {"formation_energy_eV_per_atom": -2.153, "energy_above_hull_meV_per_atom": 0, "band_gap_eV": 2.71, "gap_is_direct": false, "least_direct_gap_eV": 3.1, "density_g_per_cm3": 4.76, "volume_Å3_per_atom": 22.12, "magnetic_order_without_4f_moments": "none", "dimensions_of_bonding": 3, "is_polar": false, "nearest_neighbours_Å": {"Tm–S": 2.71, "Dy–S": 2.74, "Na–S": 2.88}, "neighbours": {"Na1": "6 S (2 at 2.88 and 4 at 2.91 Å) [NaS₆ octahedron, angles 85 to 95°]", "Na2": "6 S (2 at 2.89 and 4 at 2.91 Å) [NaS₆ octahedron, angles 85 to 95°]", "Dy": "6 S at 2.74 Å [DyS₆ octahedron, angles 87 to 93°]", "Tm": "6 S at 2.71 Å [TmS₆ octahedron]", "S1": "2 Tm at 2.71 Å, 1 Dy at 2.74 Å and 3 Na (1 at 2.88 and 2 at 2.91 Å)", "S2": "2 Tm at 2.71 Å, 1 Dy at 2.74 Å and 3 Na (1 at 2.89 and 2 at 2.91 Å)"}, "shortest_distances_of_other_pairs_Å": {"Na–Na": 3.93, "Dy–Tm": 3.93, "Tm–Tm": 3.93}, "lowest_mixture_of_other_formulas": [{"formula": "NaTmS2", "space_group": "R-3m", "share_of_atoms": 0.667, "formation_energy_eV_per_atom": -2.156, "structure_is_from": "the Materials Project"}, {"formula": "NaDyS2", "space_group": "R-3m", "share_of_atoms": 0.333, "formation_energy_eV_per_atom": -2.148, "structure_is_from": "the Materials Project"}], "energy_above_that_mixture_meV_per_atom": 0}, "notes_on_the_results": {"notes": ["Through its 6 S, each Na shares edges with 6 Na, 2 Dy and 4 Tm, and corners with 2 Dy and 4 Tm. Through its 6 S, Dy shares edges with 6 Na and 6 Tm, and corners with 6 Na. Through its 6 S, Tm shares edges with 6 Na, 3 Dy and 3 Tm, and corners with 6 Na.", "No moments survive from a start with parallel spins.", "The band gap is indirect, from Γ to the zone-boundary point k = (0.5, 0.5, −0.5). The least direct gap lies at a point near k = (0, 0.85, 0). Here k is in the reciprocal axes of the conventional cell."]}, "run_times": {"relaxation_and_ground_state": ["The learned potential PET-OMat, first guess at the structure, which DFT may not use (12 atoms): 6 s on 4 vCPUs (Intel Xeon).", "Our DFT code, r²SCAN single point, 2 runs (12 atoms): 23 s (36 k-points, spin-polarised) and 25 s (160 k-points) on 4 vCPUs (Intel Xeon).", "Our DFT code, r²SCAN relaxation (12 atoms, 36 k-points, 5 steps): 19 s on 4 vCPUs (Intel Xeon).", "Our DFT code, r²SCAN single point with band energies (12 atoms, 32 k-points, bands at 68 k-points): 10 s on 16 vCPUs (Intel Xeon).", "Our DFT code, r²SCAN single point with band energies, 2 runs (12 atoms, 32 k-points): 12 s (bands at 10 k-points) and 18 s (bands at 18 k-points) on 4 vCPUs (Intel Xeon).", "Together these used 9.5 vCPU-minutes."]}}